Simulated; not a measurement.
{"formula": "CaSiTeO6", "space_group": "P312", "property": "dielectric response", "method": {"name": "r²SCAN perturbation theory, at 0 K", "program": "dft", "known_error": "In our tests against measurements, in r²SCAN, electronic permittivities of main-group and closed-shell compounds were typically 4% too high (65 crystals), and static ones under 20 were 4% off (85, mostly measured at room temperature)."}, "notes": ["The indices and the reflectance, at normal incidence, hold well below the gap and above the vibrations, and the polarisability is by Clausius and Mossotti's relation. A single permittivity is a mean over directions, and the single index and the reflectance follow from the mean electronic permittivity. The principal indices are listed lowest first, and the birefringence is their spread.", "Tensors have x along a and y in the plane of a and b, and a Born tensor is that of the atom at its site's listed position, with a row for each direction of the field.", "The listed frequencies are harmonic, at Γ and transverse, with each degenerate set given once. Stability away from Γ wasn't calculated.", "The static permittivity is for a cell that keeps its shape, so it leaves out any part from a piezoelectric strain.", "The values leave out spin–orbit coupling.", "The remaining notes are on the crystal's structure and ground state.", "The gap in r²SCAN is typically 20 to 30% too narrow, by our tests."], "structure": {"cell": {"a": 4.921, "c": 5.077}, "sites": [["Ca", "1a", 0, 0, 0], ["Si", "1d", "1/3", "2/3", 0.5], ["Te", "1f", "2/3", "1/3", 0.5], ["O", "6l", 0.019, 0.3848, 0.7034]], "relaxed_in": "r²SCAN", "starting_structure": "a calculated one, made by putting other elements into a structure from the Materials Project or the Crystallography Open Database and relaxing it with the learned potential PET-OMat"}, "values": {"static_permittivity": 8.87, "electronic_permittivity": 3.22, "ionic_permittivity": 5.65, "refractive_index": 1.79, "principal_refractive_indices": [1.69, 1.845, 1.845], "birefringence": 0.155, "reflectance_below_the_gap": 0.081, "electronic_polarisability_Å3_per_formula_unit": 10.8, "static_permittivity_tensor": [[9.82, 0, 0], [0, 9.82, 0], [0, 0, 6.97]], "electronic_permittivity_tensor": [[3.4, 0, 0], [0, 3.4, 0], [0, 0, 2.86]], "born_charges_e": [{"site": "Ca", "mean": 2.61, "tensor": [[2.39, 0, 0], [0, 2.39, 0], [0, 0, 3.05]]}, {"site": "Si", "mean": 3.61, "tensor": [[4.27, 0, 0], [0, 4.27, 0], [0, 0, 2.3]]}, {"site": "Te", "mean": 4.6, "tensor": [[5.12, 0, 0], [0, 5.12, 0], [0, 0, 3.58]]}, {"site": "O", "mean": -1.8, "tensor": [[-2.12, -0.35, -0.09], [-0.25, -1.81, 0.33], [-0.24, 0.33, -1.49]]}], "infrared_active_frequencies_cm-1": [194, 213, 237, 275, 358, 364, 475, 514, 577, 635, 642, 715, 755], "permittivity_that_each_adds": [1.32, 0.76, 0.17, 0.16, 0.99, 0.12, 0.28, 0.02, 1.39, 0.07, 0.09, 0.25, 0.02], "other_optical_frequencies_cm-1": [385, 698, 744], "highest_polar_longitudinal_frequency_cm-1": 827}, "ground_state": {"method": "r²SCAN", "program": "dft", "energy_above_hull_meV_per_atom": 10, "magnetic_order": "none"}, "notes_on_the_results": {"notes": ["Of the 5.65 that the ions add to the mean permittivity, 1.39 comes from the vibration at 577 cm⁻¹ (kinetic energy 62% O and 37% Si), 1.32 from that at 194 cm⁻¹ (85% Ca) and 0.99 from that at 358 cm⁻¹ (80% O and 20% Te). The polar vibrations' mean frequency, weighted by what each adds and taken over inverse squares, is 280 cm⁻¹.", "The lowest optical vibration's kinetic energy is 85% Ca, and the highest one's 96% O."]}, "run_times": {"this_property": ["r²SCAN DFPT Γ-point phonons, permittivity and Born charges with their ground state (9 atoms, 96 k-points, further k-points of its own for the field's response): 16 s on 16 vCPUs (AMD EPYC)."]}}